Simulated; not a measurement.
{"material": "amorphous SiO₂/largely crystalline HfO₂ with an oxide layer of 75% Nb and 25% Lu", "family": "dipole layers between amorphous silica and largely crystalline hafnia", "design": {"dopant": "Lu", "codopant": "Nb", "share": 75}, "added_cations_1e14_per_cm2": {"Lu": 1.81, "Nb": 5.44}, "method": "Learned potentials made this structure. NEP89 quenched the two films, and PET-MAD relaxed them, and then, with every mass set to 25 u, melted the middle of the stack at 5000 K, held it at 3200 K for 4.5 ps, cooled it to 1400 K in 9 ps and then to 100 K, and relaxed it. r²SCAN at 500 eV (PAW, Γ point, dipole correction) then relaxed it for up to 12 steps, towards 0.12 eV/Å. Atoms tagged 0 stayed where the potentials put them, and those tagged 2 moved as one body. The undoped stacks' and crystalline oxides' values were calculated beforehand in the DFT code, with the same PAW files. A threshold shift is the vacuum step of a blank, which is the same stack with a layer of HfO₂, less this stack's.", "check_against_measurements": "This method missed its check: for six elements, differences between mean shifts were 0.32 V off, where 0.25 was allowed and predicting no change gives 0.44. That supports a large change's direction, and not its size. The other quantities are unchecked. No measured shift was compared for Lu. No measured shift was compared for Nb.", "limits": "There is no silicon channel, gate metal or fixed charge, and the layer was put at the interface by hand. The potentials have no explicit long-range electrostatics. PET-MAD's energies favour large dipoles more than r²SCAN's do, so it probably exaggerates differences between layers. The slab's free faces can set its gap. The melt's height is fixed by an assumed volume for each oxide, which the added thickness mostly repeats.", "note": "This is one small glass. Its step scatters from glass to glass by 0.6 to 1.2 V, depending on the layer, so only the mean of many is a prediction. A state's shares are as the DFT code divides it among the atoms, and another division would give other shares.", "zero_of_the_shifts": "The blank only adds HfO₂ to HfO₂, which should shift nothing, yet its vacuum step lies 0.26 ± 0.05 V from that of the stack with no layer, for an unknown cause. So the zero of these shifts is unsure by about that much, and those from the blank were mostly more negative than the measured ones. This layer's mean shift is negative from the blank and positive from the stack with no layer, so the calculation doesn't show which way it moves a threshold.", "threshold_shift_of_all_cells_V": {"mean": -0.07, "standard_error": 0.066, "cells": 128, "mean_from_the_stack_with_no_layer": 0.194}, "r2SCAN": {"vacuum_step_hafnia_less_silica_eV": -1.738, "slab_gap_eV": 2.863, "highest_filled_state_shares": {"O": 0.89, "Si": 0.03, "Hf": 0.0, "Nb": 0.01, "Lu": 0.07}, "lowest_empty_state_shares": {"O": 0.31, "Si": 0.02, "Hf": 0.03, "Nb": 0.64, "Lu": 0.0}, "threshold_shift_V": -0.092, "largest_force_left_eV_per_angstrom": 0.087, "dopants": {"Lu": {"effective_coordination_number": 4.86, "oxygen_bond_angstrom": 2.223, "share_of_its_oxygens_on_Si": 0.27, "share_of_its_oxygens_on_Hf": 0.55}, "Nb": {"effective_coordination_number": 4.85, "oxygen_bond_angstrom": 1.931, "share_of_its_oxygens_on_Si": 0.38, "share_of_its_oxygens_on_Hf": 0.38}}, "Si_O_Si_bridges": 41, "oxygens_on_one_Si": 14, "O_O_bonds": 0}, "structure_from_the_learned_potentials": {"cell_angstrom": [10.5, 10.5, 29.0], "elements": "O O Si O O Si O O O O Si Si O Si O O Si Si Si O Si O O O Si Si O O O O Si Si O O O O Si O O O O O Si O Si Si O Si O O O O Si O O O O O O O O Si O Si Si Si O O Si O O O O O Hf O O O O O O Hf Hf Hf Hf O Hf Hf O O O O O O O Hf O Hf O O O O O O Hf O Hf Hf O O Hf O Hf O O O O O Hf Hf Hf O O Hf O O O Hf O O O Hf Hf O O Hf O O O O Hf Hf O O Nb Nb Lu Nb Nb Nb O O O O O O O O Nb O O O O O O O O O O Lu", "tags": "10011100110111100111001010010100011010000001010000110001011001111111010121122121211112211111222221211221122211222122111111112222111221221211222211111111111111111111111111", "positions_angstrom": [[8.704, 2.824, 11.925], [4.109, 6.675, 7.177], [1.584, 4.051, 7.7], [9.069, 7.984, 11.539], [6.816, 4.338, 10.841], [1.631, 2.722, 13.004], [2.352, 7.379, 5.424], [8.678, 5.124, 7.317], [3.665, 2.136, 9.607], [8.81, 3.432, 9.397], [1.629, 8.667, 6.144], [8.408, 3.995, 10.855], [9.249, 5.351, 11.144], [1.265, 9.128, 9.221], [9.168, 0.212, 11.587], [1.655, 8.47, 7.77], [7.398, 9.168, 8.233], [3.546, 4.171, 16.621], [9.054, 9.378, 10.686], [2.387, 2.892, 11.615], [3.836, 0.393, 6.002], [2.869, 3.189, 7.232], [5.561, 6.497, 13.558], [0.127, 3.354, 7.536], [4.906, 7.186, 12.322], [7.943, 5.652, 5.953], [7.91, 9.407, 5.133], [1.688, 8.192, 10.489], [6.96, 10.434, 7.313], [3.251, 7.012, 12.487], [5.672, 6.67, 7.597], [6.789, 10.482, 5.692], [5.194, 10.15, 5.452], [2.033, 0.056, 9.276], [2.956, 9.834, 12.275], [5.534, 3.272, 6.358], [9.369, 6.524, 12.288], [0.074, 8.82, 5.656], [6.182, 8.06, 8.292], [6.534, 6.389, 6.265], [7.602, 4.289, 5.081], [2.514, 9.981, 5.75], [3.943, 3.288, 6.003], [4.489, 10.236, 10.121], [9.007, 8.393, 5.859], [4.49, 10.064, 11.735], [3.984, 0.674, 7.607], [2.973, 6.073, 6.171], [8.116, 2.613, 6.984], [3.692, 1.853, 5.248], [0.355, 1.745, 13.007], [1.849, 4.138, 9.318], [9.042, 3.619, 7.832], [3.614, 4.779, 5.348], [7.008, 1.477, 5.048], [5.438, 6.626, 10.882], [8.846, 6.849, 5.306], [1.253, 4.201, 13.488], [8.458, 1.15, 13.976], [8.65, 8.45, 7.457], [5.913, 5.393, 8.565], [3.541, 0.623, 9.141], [10.215, 9.41, 9.534], [9.251, 1.455, 12.639], [2.999, 3.444, 10.229], [5.616, 5.194, 10.174], [8.453, 6.082, 13.523], [4.207, 4.464, 10.455], [7.038, 2.917, 5.818], [7.717, 9.525, 9.765], [1.665, 5.462, 6.922], [5.296, 8.774, 12.215], [0.599, 6.19, 23.946], [8.772, 3.55, 18.155], [2.283, 4.796, 19.756], [8.239, 7.931, 21.937], [5.519, 0.936, 22.132], [1.909, 7.766, 14.533], [8.283, 2.679, 23.892], [4.18, 9.715, 20.289], [0.594, 2.69, 23.951], [5.506, 9.719, 18.425], [2.932, 7.964, 19.848], [9.581, 4.564, 16.58], [5.232, 6.202, 18.104], [0.592, 9.693, 23.952], [6.991, 4.43, 23.519], [8.186, 8.032, 19.878], [6.891, 9.761, 19.905], [2.14, 10.318, 15.398], [9.082, 8.32, 15.361], [8.944, 6.167, 20.239], [8.239, 4.428, 21.934], [8.283, 9.676, 23.897], [5.518, 4.436, 22.129], [1.741, 7.941, 23.523], [0.268, 0.938, 22.135], [2.895, 0.954, 19.765], [2.989, 7.947, 21.936], [4.225, 2.612, 20.181], [9.486, 9.669, 20.283], [8.239, 0.928, 21.939], [5.518, 7.939, 22.131], [9.462, 2.663, 20.343], [5.524, 2.654, 18.635], [0.266, 7.94, 22.136], [4.403, 2.686, 22.418], [6.99, 7.931, 23.522], [5.044, 0.914, 12.456], [0.91, 8.516, 17.023], [1.739, 0.94, 23.526], [8.288, 6.175, 23.892], [9.654, 2.685, 22.42], [0.024, 2.652, 16.381], [5.842, 2.684, 23.946], [3.034, 9.692, 23.896], [5.114, 3.825, 16.861], [1.68, 9.637, 19.702], [8.058, 4.342, 19.84], [0.129, 9.762, 18.406], [0.161, 2.6, 18.645], [5.854, 1.353, 15.308], [8.631, 6.153, 17.177], [8.031, 0.95, 19.806], [2.99, 4.439, 21.933], [3.04, 6.191, 23.887], [3.037, 2.694, 23.895], [9.656, 6.185, 22.42], [1.513, 6.565, 19.933], [8.959, 8.567, 18.08], [4.108, 6.199, 20.183], [9.652, 9.688, 22.424], [6.988, 0.931, 23.523], [6.648, 7.481, 18.745], [5.846, 6.184, 23.943], [4.406, 6.187, 22.414], [6.794, 1.169, 18.064], [0.268, 4.435, 22.135], [1.707, 2.675, 19.949], [1.46, 0.957, 17.961], [1.744, 4.438, 23.521], [4.402, 9.688, 22.422], [5.841, 9.684, 23.95], [2.989, 0.945, 21.94], [1.784, 8.344, 12.395], [4.808, 1.975, 14.01], [6.784, 5.192, 14.507], [7.783, 7.788, 16.654], [0.407, 9.028, 15.281], [1.54, 1.407, 15.992], [4.283, 0.874, 18.281], [0.466, 9.33, 13.302], [8.136, 3.701, 15.53], [6.257, 4.718, 19.014], [6.909, 2.604, 20.152], [6.597, 9.276, 16.78], [3.332, 5.097, 17.98], [0.717, 4.482, 18.365], [1.716, 5.855, 14.338], [5.493, 3.577, 13.694], [0.474, 5.727, 15.597], [6.247, 6.516, 16.323], [9.398, 0.906, 18.318], [3.212, 5.081, 15.32], [2.746, 2.785, 16.673], [2.694, 2.11, 14.149], [4.166, 8.064, 18.191], [10.271, 0.219, 15.951], [0.492, 6.649, 12.715], [8.133, 1.567, 15.952]]}, "structure_after_r2SCAN": {"cell_angstrom": [10.5, 10.5, 29.0], "elements": "O O Si O O Si O O O O Si Si O Si O O Si Si Si O Si O O O Si Si O O O O Si Si O O O O Si O O O O O Si O Si Si O Si O O O O Si O O O O O O O O Si O Si Si Si O O Si O O O O O Hf O O O O O O Hf Hf Hf Hf O Hf Hf O O O O O O O Hf O Hf O O O O O O Hf O Hf Hf O O Hf O Hf O O O O O Hf Hf Hf O O Hf O O O Hf O O O Hf Hf O O Hf O O O O Hf Hf O O Nb Nb Lu Nb Nb Nb O O O O O O O O Nb O O O O O O O O O O Lu", "tags": "10011100110111100111001010010100011010000001010000110001011001111111010121122121211112211111222221211221122211222122111111112222111221221211222211111111111111111111111111", "positions_angstrom": [[8.786, 2.994, 11.946], [4.109, 6.675, 7.177], [1.584, 4.051, 7.7], [9.112, 8.165, 11.537], [6.877, 4.488, 10.866], [1.732, 2.894, 12.918], [2.352, 7.379, 5.424], [8.678, 5.124, 7.317], [3.78, 2.214, 9.539], [8.834, 3.526, 9.414], [1.629, 8.667, 6.144], [8.466, 4.146, 10.861], [9.3, 5.509, 11.159], [1.3, 9.219, 9.183], [9.244, 0.398, 11.516], [1.655, 8.47, 7.77], [7.398, 9.168, 8.233], [3.787, 4.495, 16.387], [9.097, 9.534, 10.648], [2.43, 2.85, 11.504], [3.836, 0.393, 6.002], [2.869, 3.189, 7.232], [5.604, 6.561, 13.435], [0.127, 3.354, 7.536], [4.931, 7.288, 12.238], [7.943, 5.652, 5.953], [7.91, 9.407, 5.133], [1.764, 8.32, 10.456], [6.96, 10.434, 7.313], [3.273, 7.129, 12.458], [5.672, 6.67, 7.597], [6.789, 10.482, 5.692], [5.194, 10.15, 5.452], [2.075, 0.143, 9.263], [3.083, 10.038, 12.227], [5.534, 3.272, 6.358], [9.441, 6.716, 12.273], [0.074, 8.82, 5.656], [6.182, 8.06, 8.292], [6.534, 6.389, 6.265], [7.602, 4.289, 5.081], [2.514, 9.981, 5.75], [3.943, 3.288, 6.003], [4.584, 10.316, 10.08], [9.007, 8.393, 5.859], [4.628, 10.195, 11.693], [3.984, 0.674, 7.607], [2.973, 6.073, 6.171], [8.116, 2.613, 6.984], [3.692, 1.853, 5.248], [0.437, 1.952, 13.03], [1.891, 4.181, 9.304], [9.042, 3.619, 7.832], [3.614, 4.779, 5.348], [7.008, 1.477, 5.048], [5.411, 6.731, 10.788], [8.846, 6.849, 5.306], [1.452, 4.434, 13.282], [8.597, 1.27, 13.963], [8.65, 8.45, 7.457], [5.913, 5.393, 8.565], [3.593, 0.687, 9.136], [10.255, 9.525, 9.496], [9.344, 1.61, 12.61], [3.069, 3.49, 10.174], [5.639, 5.261, 10.176], [8.559, 6.308, 13.553], [4.248, 4.512, 10.506], [7.038, 2.917, 5.818], [7.742, 9.595, 9.746], [1.665, 5.462, 6.922], [5.36, 8.863, 12.18], [0.791, 6.663, 23.713], [9.019, 3.998, 17.947], [2.527, 5.188, 19.521], [8.431, 8.405, 21.704], [5.711, 1.409, 21.9], [2.094, 8.069, 14.415], [8.475, 3.153, 23.659], [4.372, 10.167, 20.064], [0.786, 3.164, 23.718], [5.699, 10.166, 18.212], [3.078, 8.417, 19.612], [9.781, 4.956, 16.319], [5.396, 6.692, 17.933], [0.784, 10.166, 23.72], [7.183, 4.904, 23.286], [8.382, 8.489, 19.651], [7.089, 10.216, 19.68], [2.329, 10.612, 15.307], [9.336, 8.627, 15.203], [9.142, 6.628, 20.014], [8.431, 4.902, 21.701], [8.475, 10.15, 23.665], [5.71, 4.909, 21.896], [1.933, 8.415, 23.291], [0.46, 1.411, 21.902], [3.086, 1.396, 19.549], [3.181, 8.42, 21.704], [4.394, 3.118, 19.931], [9.678, 10.141, 20.05], [8.431, 1.401, 21.706], [5.71, 8.412, 21.898], [9.645, 3.13, 20.125], [5.72, 3.115, 18.408], [0.458, 8.414, 21.904], [4.595, 3.16, 22.185], [7.182, 8.405, 23.289], [5.242, 1.02, 12.391], [1.155, 8.782, 16.975], [1.931, 1.414, 23.294], [8.48, 6.649, 23.659], [9.846, 3.158, 22.188], [0.223, 2.978, 16.153], [6.034, 3.157, 23.713], [3.226, 10.166, 23.664], [5.365, 4.135, 16.518], [1.864, 10.079, 19.502], [8.254, 4.811, 19.592], [0.304, 10.196, 18.174], [0.374, 3.043, 18.454], [5.975, 1.575, 15.228], [8.804, 6.51, 16.97], [8.217, 1.415, 19.598], [3.182, 4.912, 21.7], [3.232, 6.664, 23.654], [3.229, 3.167, 23.662], [9.848, 6.658, 22.187], [1.74, 6.948, 19.72], [9.162, 8.966, 17.861], [4.33, 6.668, 19.941], [9.844, 10.161, 22.191], [7.18, 1.404, 23.291], [6.837, 7.917, 18.561], [6.038, 6.658, 23.71], [4.598, 6.661, 22.182], [6.985, 1.608, 17.865], [0.46, 4.909, 21.902], [1.886, 3.115, 19.787], [1.677, 1.391, 17.83], [1.936, 4.912, 23.289], [4.594, 10.161, 22.189], [6.033, 10.157, 23.717], [3.181, 1.418, 21.707], [1.859, 8.61, 12.334], [4.962, 2.144, 13.904], [6.847, 5.37, 14.498], [7.976, 8.158, 16.433], [0.686, 9.258, 15.222], [1.73, 1.745, 15.844], [4.486, 1.32, 18.084], [0.576, 9.61, 13.208], [8.337, 3.976, 15.378], [6.463, 5.153, 18.728], [7.094, 3.075, 19.924], [6.847, 9.677, 16.601], [3.623, 5.422, 17.754], [0.975, 4.884, 18.099], [1.947, 6.103, 14.063], [5.66, 3.725, 13.554], [0.733, 6.038, 15.376], [6.396, 6.932, 16.147], [9.571, 1.37, 18.105], [3.421, 5.368, 15.083], [2.956, 3.131, 16.518], [2.826, 2.353, 14.056], [4.342, 8.532, 17.973], [10.522, 0.459, 15.986], [0.568, 6.882, 12.65], [8.354, 1.871, 15.91]]}, "run_times": ["melt and quench of 2 cells with the learned potential PET-MAD, 64 runs (170 atoms): 2,197 to 5,024 s each on 4 vCPUs (AMD EPYC, Intel Xeon).", "r²SCAN relaxation, 128 runs (170 atoms): 110 to 1,292 s each on 16 vCPUs (AMD EPYC, Intel Xeon).", "HSE06 single point, 4 runs (170 atoms): 473 to 808 s each on 16 vCPUs (AMD EPYC, Intel Xeon)."]}